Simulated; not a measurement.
{"formula": "TlMnH2Cl8", "space_group": "C2/m", "property": "relaxed structure and formation energy", "method": {"name": "r²SCAN+U+rVV10 (U = 1.7 eV on Mn)", "program": "dft", "known_error": "On molecular and organic crystals with hydrogen in our tests, none with a Hubbard U, it put 14 formation energies 0.1 eV per atom below their measured enthalpies, and made volumes 5% too small, on average. Its competing phases and elements may have used any of our builds. Put on one zero, their energies agreed within 0.13 meV per atom in nine of ten, but about one magnetic run in fifty ended in another state."}, "notes": ["A learned potential took the relaxation's first steps, and DFT finished it. No distortion of lower symmetry was looked for, except any that an order of spins or orbitals brings, so the crystal may be unstable against one.", "The values with spin–orbit coupling rest on a further run, with no atom moved and the spins started along c. All the others leave it out.", "The hull is built from a list of measured and predicted phases of these elements, in the same method. Most of those were relaxed by a learned potential and then loosely by DFT, which in a few left the potential's cell as it was.", "The energies of the metals with a U, and of O₂, F₂ and Cl₂, each have a shift that is fitted to measured formation enthalpies.", "A label such as Cl1 counts that element's sites, in the structure's order.", "Through its 6 Cl, Tl shares edges with 2 Mn. Through its 6 Cl, Mn shares edges with 2 Tl.", "Our list of phases has no other structure of this formula, so none was compared.", "Its gap is called direct or indirect in the zone of the magnetic cell, which is twice as large as the crystal's primitive cell and folds its bands.", "In our tests on five chlorides and bromides, the gap in r²SCAN with a U was up to 1.5 eV too narrow.", "r²SCAN+U+rVV10 can choose the wrong magnetic order, or give one to a crystal that really has none."], "caution": "Some of these results are doubtful; see the notes after them.", "values": {"formation_energy_eV_per_atom": -0.859, "energy_above_hull_meV_per_atom": 36, "band_gap_eV": 1.12, "gap_is_direct": true, "least_direct_gap_eV": 1.12, "density_g_per_cm3": 3.29, "volume_Å3_per_atom": 22.91, "magnetic_order": "antiferromagnetic", "kind_of_order_is_decided_in_this_method": true, "net_moment_μB_per_formula_unit": 0.0, "formation_energy_with_spin_orbit_eV_per_atom": -0.852, "band_gap_with_spin_orbit_eV": 1.12, "dimensions_of_bonding": 1, "is_polar": false, "nearest_neighbours_Å": {"H–Cl": 1.36, "Mn–Cl": 2.27, "Tl–Cl": 2.55}, "neighbours": {"Tl": "6 Cl (4 at 2.55 and 2 at 2.75 Å) [TlCl₆ octahedron, angles 86 to 94°]", "Mn": "6 Cl (2 at 2.27 and 4 at 2.48 Å) [MnCl₆ octahedron]", "H": "1 Cl at 1.36 Å, facing 1 Cl at 1.92 Å (Cl–H···Cl 176°)", "Cl1": "1 H at 1.92 Å (bonded to another atom) and 1 Mn at 2.27 Å", "Cl2": "1 H at 1.36 Å and 1 Tl at 2.75 Å", "Cl3": "1 Mn at 2.48 Å and 1 Tl at 2.55 Å (Mn–Cl–Tl 92°)"}, "shortest_distances_of_other_pairs_Å": {"Tl–Mn": 3.62}, "lowest_mixture_of_other_formulas": [{"formula": "HCl", "space_group": "Cmc2_1", "share_of_atoms": 0.333, "formation_energy_eV_per_atom": -0.576, "structure_is_from": "the Materials Project"}, {"formula": "MnCl3", "space_group": "P-1", "share_of_atoms": 0.333, "formation_energy_eV_per_atom": -1.253, "structure_is_by_analogy": true}, {"formula": "TlCl3", "space_group": "C2/m", "share_of_atoms": 0.333, "formation_energy_eV_per_atom": -0.855, "structure_is_from": "the Materials Project"}], "energy_above_that_mixture_meV_per_atom": 36}, "structure": {"cell": {"a": 10.295, "b": 7.391, "c": 7.235, "beta": 92.91}, "sites": [["Tl", "2a", 0, 0, 0], ["Mn", "2c", 0, 0, 0.5], ["H", "4i", 0.252, 0, 0.7937], ["Cl", "4i", 0.2204, 0, 0.5295], ["Cl", "4i", 0.266, 0, 0.982], ["Cl", "8j", 0.0078, 0.2364, 0.2575]], "relaxed_in": "r²SCAN+U+rVV10 (U = 1.7 eV on Mn)", "before_relaxation": {"source": "a calculated one from the Alexandria database", "space_group": "C2/m", "cell": {"a": 10.246, "b": 8.936, "c": 7.619, "beta": 93.31}, "sites": [["Tl", "2a", 0, 0, 0], ["Mn", "2c", 0, 0, 0.5], ["H", "4i", 0.266, 0, 0.7879], ["Cl", "4i", 0.2221, 0, 0.532], ["Cl", "4i", 0.2909, 0, 0.9639], ["Cl", "8j", 0.0091, 0.1842, 0.2929]]}}, "notes_on_the_results": {"notes": ["The crystal's relaxation moved far from the starting structure.", "The strongest bonds, judged by their lengths, form chains, and the shortest contact between those is H–Cl at 3.18 Å. Between atoms other than H it is Cl–Cl at 3.55 Å.", "The formation energy is relative to hcp Tl, Mn's fitted energy, H₂ molecules and Cl₂'s fitted energy.", "Occupations of the d shells' natural orbitals, out of 1 for each spin, with U = 1.7 eV on Mn: Mn, majority 1.00 × 2, 0.99 × 2, 0.62 and minority 0.25, 0.15, 0.07, 0.06, 0.02.", "The electrons with a U may settle in several states, and this is the lowest that a search found in this cell."]}, "run_times": {"relaxation_and_ground_state": ["The learned potential PET-OMat, first guess at the structure, which DFT may not use (12 atoms): 8 s on 4 vCPUs (Intel Xeon).", "r²SCAN+U+rVV10 single point, 11 runs (12 atoms, spin-polarised): from 11 s (48 k-points, light settings) to 31 s (32 k-points) on 4 vCPUs, summing to 3.2 min.", "r²SCAN+U+rVV10 single point, 14 runs (spin-polarised): from 6 s (12 atoms, 60 k-points, light settings) to 22 s (12 atoms, 144 k-points) on 16 vCPUs (Intel Xeon), summing to 2.8 min.", "r²SCAN+U+rVV10 search for the lowest filling of the orbitals, 2 runs (spin-polarised, light settings): 25 s (24 atoms, 6 k-points) and 30 s (12 atoms, 8 k-points) on 4 vCPUs.", "r²SCAN+U+rVV10 relaxation, 5 runs (spin-polarised): from 9 s (12 atoms, 72 k-points, 2 steps) to 73 s (12 atoms, 147 k-points, 14 steps) on 16 vCPUs, summing to 2.3 min.", "r²SCAN+U+rVV10 single point with band energies, 4 runs (24 atoms, spin-polarised): from 18 s (12 k-points, bands at 15 k-points) to 85 s (72 k-points, bands at 75 k-points) on 16 vCPUs (Intel Xeon), summing to 3.9 min.", "r²SCAN+U+rVV10+SOC single point with band energies (24 atoms, 12 k-points, bands at 15 k-points): 64 s on 16 vCPUs (Intel Xeon).", "Together these used 3.0 vCPU-hours."]}}